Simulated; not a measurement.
{"formula": "WFe3Al2", "space_group": "P4/mmm", "property": "plasma frequency and Fermi velocity", "method": {"name": "r²SCAN", "program": "The DFT code and BoltzTraP2 26.3.1", "known_error": "In our tests on 28 metals, its plasma frequencies missed the measured ones by 13% in the median and were mostly too high, most of all in the magnets Fe and FeSn, at 1.7 and 2.6 times the measured."}, "notes": ["BoltzTraP2 interpolated the bands from 157 irreducible k-points. The sums over the Fermi surface are at 300 K, without spin–orbit coupling. The plasma frequency is Drude's, unscreened. All electrons are taken to have one mean free path λ, which isn't calculated. Correlations that make electrons heavier are left out.", "These are the figures of the magnetic order that is given, and can change much with that order.", "The remaining notes are on the crystal's structure and ground state.", "r²SCAN puts the magnetic metals Cr, Fe and Co too low in energy beside many of their compounds, so one that has been made can seem unstable, most of all where that element is among its competing phases.", "r²SCAN can give a metal moments that are too large, or that the real one lacks, and can choose the wrong order."], "structure": {"cell": {"a": 2.958, "c": 8.795}, "sites": [["W", "1a", 0, 0, 0], ["Fe", "1d", 0.5, 0.5, 0.5], ["Fe", "2h", 0.5, 0.5, 0.1742], ["Al", "2g", 0, 0, 0.3381]], "relaxed_in": "r²SCAN", "starting_structure": "a calculated one from the Alexandria database"}, "values": {"plasma_frequency_eV": 3.19, "rms_fermi_velocity_1e5_m_per_s": 3.2, "resistivity_times_mean_free_path_1e-16_ohm_m2": 16.5, "lowest_plasma_frequency_eV": 2.18, "highest_plasma_frequency_eV": 3.59, "resistivity_times_mean_free_path_along_best_axis_1e-16_ohm_m2": 13.0, "resistivity_times_mean_free_path_along_worst_axis_1e-16_ohm_m2": 35.7}, "ground_state": {"method": "r²SCAN", "program": "dft", "energy_above_hull_meV_per_atom": 105, "magnetic_order": "antiferromagnetic"}, "notes_on_the_results": {"notes": ["The plasma frequency is 3.59 eV in the ab plane and 2.18 along c, with a root mean square of 3.19. On their own k-mesh, these sums have 0.49 states per eV and atom at the Fermi level.", "The resistivity times λ is 13.0 × 10⁻¹⁶ Ω m² in the ab plane and 35.7 along c, with a harmonic mean of 16.5."]}, "run_times": {"this_property": ["r²SCAN single point with band energies, 3 runs (12 atoms, 576 k-points, spin-polarised): from 16 s (bands at 157 k-points) to 56 s (bands at 320 k-points) on 16 vCPUs (AMD EPYC), summing to 89 s.", "BoltzTraP2, band interpolation and Boltzmann transport, 2 runs (12 atoms, 14 bands): 4 s (60 irreducible k-points) and 4 s (157 irreducible k-points) on 4 vCPUs (AMD EPYC).", "Together these used 24 vCPU-minutes."]}}